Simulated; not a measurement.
{"formula": "TiRh4Zn2Ge", "space_group": "P4/mmm", "property": "orbital make-up of the electronic states", "method": {"name": "r²SCAN, with Löwdin's projections of the states", "program": "our DFT code", "known_error": "In our tests on 61 crystals, our DFT code and VASP agreed within 0.05 eV on a centre and 1 point on a share nine times in ten, but another choice of orbitals often changes a share by 10 to 60% of itself, and typically moves a centre by 0.1 eV, or by 0.3 for an early metal's d and 0.7 for a metal's p."}, "notes": ["Our DFT code projects the states on free atoms' orbitals, made orthogonal by Löwdin's method, and our own script averages over energy, so counts and shares are approximate.", "A shell's centre is the mean energy of the middle 80% of its filled states, over all its element's atoms, and its marks are the means around their 10% and 90% points. Its count includes its share of the bonds, so a formally empty shell has one too.", "In our tests against measurement (in arXiv:1505.05245 and arXiv:2007.11150), r²SCAN put the d states of Zn and Cd 1.6 to 3.2 eV too high.", "Energies are from the Fermi level, and states are counted down to −12 eV, or −17 for Ti 3d, Zn 3d, Ge 4s and Ge 4p. A shell may have gaps between its marks, so its centre is a mean and needn't be a level. Weight in a distant band can pull a mark far out, and the centre too.", "Densities of states are of both spins, and are converged to about 5%, except beside narrow peaks and in dips. Those at the Fermi level are averaged over about 0.1 eV, so beside a steep edge they take in its tail.", "The rest of the states lies in shells that aren't named, such as most elements' outer s, or in no orbital, as between the atoms. Most metals' empty p shells aren't projected on, so their neighbours' counts and shares take in part of that weight."], "structure": {"cell": {"a": 4.215, "c": 6.121}, "sites": [["Ti", "1a", 0, 0, 0], ["Rh", "4i", 0, 0.5, 0.2572], ["Zn", "1b", 0, 0, 0.5], ["Zn", "1c", 0.5, 0.5, 0], ["Ge", "1d", 0.5, 0.5, 0.5]], "relaxed_in": "r²SCAN", "starting_structure": "a calculated one from the Open Quantum Materials Database"}, "values": {"filled_shells": {"Ti 3d": {"electrons_per_atom": 2.8, "centre_eV": -3.09, "lower_mark_eV": -5.5, "upper_mark_eV": -0.9}, "Rh 4d": {"electrons_per_atom": 8.5, "centre_eV": -3.23, "lower_mark_eV": -5.7, "upper_mark_eV": -1.6}, "Zn 3d": {"electrons_per_atom": 10.0, "centre_eV": -7.69, "lower_mark_eV": -8.0, "upper_mark_eV": -6.7}, "Ge 4s": {"electrons_per_atom": 1.4, "centre_eV": -10.35, "lower_mark_eV": -11.5, "upper_mark_eV": -5.2}, "Ge 4p": {"electrons_per_atom": 3.0, "centre_eV": -5.02, "lower_mark_eV": -7.8, "upper_mark_eV": -1.8}}, "states_at_the_fermi_level_per_eV_per_atom": 0.26, "mean_states_per_eV_per_atom_in_ranges_from_the_fermi_level": {"−1.5 to 0 eV": 0.3, "−0.3 to 0 eV": 0.21, "0 to 0.3 eV": 0.36, "0 to 1.5 eV": 0.78}, "shares_at_the_fermi_level_percent": {"Rh 4d": 53, "Ti 3d": 21, "Ge 4p": 9, "Ge 4s": 1, "the rest": 15}, "states_at_the_fermi_level_per_eV_per_atom_of_its_element": {"Ti 3d": 0.45, "Rh 4d": 0.28, "Zn 3d": 0.005, "Ge 4s": 0.018, "Ge 4p": 0.19}}, "ground_state": {"method": "r²SCAN", "program": "our DFT code", "energy_above_hull_meV_per_atom": 0, "magnetic_order": "none"}, "notes_on_the_results": {"notes": ["Within 1.5 eV of the Fermi level the density of states, per eV and atom and averaged over about 0.1 eV, is highest (1.10) at +1.30 eV. Within 1.5 eV of the Fermi level it is lowest (0.18) at −0.35 eV."]}, "run_times": {"this_property": ["Our DFT code, r²SCAN single point with density of states (8 atoms, 486 k-points, 2,816-point k-mesh for the density of states): 13 s on 16 vCPUs (AMD EPYC)."]}}